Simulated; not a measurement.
{"what": "The passage of one Sb atom through monolayer 1H-TaS₂ with two S vacancies, one in each face and as close as they can be.", "series": ["Metals through monolayer 1H-TaS₂ with two S vacancies, one in each face and as close as they can be (the metal changes)", "Sb through openings in monolayer 1H-TaS₂ (the opening changes)", "Sb through sheets with two chalcogen vacancies, one in each face and as close as they can be (the sheet changes)"], "method": "Plane-wave PAW DFT in our DFT code, with a smooth cutoff about 330 eV, Gaussian smearing of 0.1 eV, a dipole correction and a search for lower electronic states at each minimum and top. Structures, and every value that names no other method, are from rev-vdW-DF2 on a shifted 2×2 k-mesh, at its own lattice constant. The values of r²SCAN+rVV10, RPBE are single points at those structures, and not their own minima or saddles. RPBE has no dispersion. In our tests r²SCAN+rVV10 made cells of this sheet magnetic with no guest, which is probably false and makes that method's values noisy. Each value under energies includes the change that rev-vdW-DF2 gave on a shifted 4×4 k-mesh. The periodic cell is neutral, with one guest, and the sheet free-standing, with no substrate, metal film or field. Energies are static, with no zero-point or thermal terms, and with collinear spin and no spin–orbit coupling.", "search": "The learned potential PET-MAD-S 1.6 proposed the structures: it dropped the atom on up to ten spots of each face (or of one, where they're alike) and put it at 16 random places in the sheet, all within 2.5 Å of the defect's middle, and relaxed 11 ways through, of which 1 had its minima relaxed in DFT. The minima and tops given here were then relaxed in rev-vdW-DF2, with every atom free and the cell fixed, the tops by a climbing elastic band. The atom was also dropped into the widest channel in rev-vdW-DF2 itself. The path is the lowest over all those hops, which may be joined through copies by symmetry. Hops that looked far lower than the highest weren't climbed. No path was tried on which the atom stays behind in place of one of the sheet's, so a lower route may exist. The landings and the path were chosen on the coarser k-mesh. In choosing the deepest minimum, one more within 0.15 eV of the lowest was also compared on the finer one.", "lab_check": "The barriers are unchecked, as we found no measured one for a metal's passage through a known opening. Against related measurements, mostly on supported sheets or bulk crystals, r²SCAN+rVV10 missed two of our marks. Taking a top under the free atom's energy plus 0.3 eV as passable, it gave 4 of 5 reported outcomes (3 of them inferred with DFT's help), but not the only one that was blocked, Au at bilayer silica. For K on graphene it gave a binding 46% (0.46 eV) stronger, and a height just over 7% lower, than those on graphite, against marks of 25% and 7%. It met our marks on 6 bond lengths in graphene's holes (1.2% off on average; 4 are EXAFS fits of N-doped carbon powders) and on adatoms' sites and magnetism (5 of 6 right, but not Co's site).", "known_errors": "The search can miss a lower path or minimum. A second one, with other random starts and twice the effort, moved 5 of 58 random cases' barriers by over 0.1 eV: one down by 0.4 eV (53%), and four up by 8 to 14%. Another learned potential led DFT to a barrier over 0.1 eV lower in 2 of 27 (by 4 to 5%), and to such a deeper minimum in 1 of 28 (by 7% of its binding). Cells about twice as large moved 10 barriers by 0.05 eV on average (1.5% of their mean, but 45% of the smallest), and their binding energies by up to 7%, though the cases that depend most on the k-mesh weren't among them. In 4 cases VASP, on the same structures, differed by up to 0.02 eV in the barrier (at most 8%) and up to 0.13 eV in the binding energy (29% of that one).", "definitions": "A minimum counts if the guest has pulled none of the sheet's atoms from its place and lies within 3.3 Å of the defect's axis, or else only where no other was found. A landing is the lowest such one that an atom dropped from that side relaxed into, which can lie within the sheet, or at which the proposed paths stopped at over 2.1 Å from the middle on that side, if the way from there has the same top. A barrier is the path's top over that landing, so it leaves out the energy to get away again afterwards. The binding energy is the free atom's and the empty sheet's, less that of the deepest minimum that counts, which needn't lie on the path. A height is over the sheet's middle plane, as that lies about the atom. The solid metal is rhombohedral Sb.", "empty_sheet": {"cell": "Ta16S30", "unstrained_lattice_constant_A": 3.325, "faces_are_alike": true, "widest_straight_channel_radius_to_the_nuclei_A": 1.89, "cell_moment_muB": {"rev-vdW-DF2": 0.0, "r²SCAN+rVV10": 0.42, "RPBE": 0.0}, "work_function_of_the_upper_face_eV": 5.96, "about": "This is the lowest form that was found from starts near the plain cut. One whose atoms have hopped to other sites could be lower.", "largest_move_as_the_opening_relaxed_A": 0.08}, "free_atom_moment_muB": {"rev-vdW-DF2": 3.0, "r²SCAN+rVV10": 3.0, "RPBE": 3.0}, "energies": {"barrier_from_above_eV": {"rev-vdW-DF2": 1.03, "r²SCAN+rVV10": 0.76, "RPBE": 1.38}, "binding_energy_eV": {"rev-vdW-DF2": 3.32, "r²SCAN+rVV10": 3.06, "RPBE": 2.35}, "top_over_the_free_atom_eV": {"rev-vdW-DF2": -2.29, "r²SCAN+rVV10": -2.3, "RPBE": -0.97}, "deepest_minimum_over_the_solid_metal_eV": {"rev-vdW-DF2": -0.4}, "top_over_the_solid_metal_eV": {"rev-vdW-DF2": 0.63}, "deepest_minimum_over_an_adatom_on_the_perfect_sheet_eV": {"rev-vdW-DF2": -0.86, "r²SCAN+rVV10": -1.25, "RPBE": -0.78}, "top_over_an_adatom_on_the_perfect_sheet_eV": {"rev-vdW-DF2": 0.17, "r²SCAN+rVV10": -0.49, "RPBE": 0.6}}, "agreement": {"barrier_from_above": "The 3 functionals span 0.62 eV (60% of rev-vdW-DF2's value), and agree on the sign.", "binding_energy": "The 3 functionals span 0.97 eV (29% of rev-vdW-DF2's value), and agree on the sign.", "top_over_the_free_atom": "The 3 functionals span 1.33 eV (58% of rev-vdW-DF2's value), and agree on the sign."}, "rates": {"about": "log₁₀ of the passages a second of an atom at the upper landing, by Arrhenius's law with an assumed, and not calculated, attempt frequency of 10¹³ per second. It leaves out getting away on the far side, and the atom's leaving by easier ways.", "at_100_C": {"rev-vdW-DF2": -0.9, "r²SCAN+rVV10": 2.7, "RPBE": -5.6, "spread_in_decades": 8.4}, "at_400_C": {"rev-vdW-DF2": 5.3, "r²SCAN+rVV10": 7.3, "RPBE": 2.7, "spread_in_decades": 4.6}}, "landing_from_above": {"height_A": 2.35, "nearest_neighbours_A": {"Ta": [2.96, 2.96, 2.96]}, "guest_hirshfeld_moment_muB": 0.0, "guest_bader_charge_e": 0.12, "largest_move_of_a_sheet_atom_A": 0.19, "cell_moment_muB": {"rev-vdW-DF2": 0.0, "r²SCAN+rVV10": 5.22, "RPBE": 0.0}, "work_function_of_the_upper_face_eV": 5.88}, "top_of_the_path": {"height_A": -0.0, "nearest_neighbours_A": {"Ta": [2.54, 2.54, 2.54]}, "guest_hirshfeld_moment_muB": 0.0, "guest_bader_charge_e": -0.48, "largest_move_of_a_sheet_atom_A": 0.66, "cell_moment_muB": {"rev-vdW-DF2": 0.0, "r²SCAN+rVV10": 1.17, "RPBE": 0.0}, "work_function_of_the_upper_face_eV": 5.87, "energy_of_bending_the_sheet_alone_eV": 1.59}, "path": {"about": "From above to below, in rev-vdW-DF2, without the finer mesh. Energies count from the landing from above, and the images' include the smearing's entropy.", "steps": [{"minimum_eV": 0.0, "height_A": 2.35, "nearest_neighbours_A": {"Ta": [2.96, 2.96, 2.96]}}, {"hop": "climbed", "top_eV": 1.04, "images_height_A": [2.35, 1.99, 1.54, 0.93, -0.0, -0.96, -1.51, -1.97, -2.35], "images_eV": [0.0, 0.43, 0.1, 0.47, 1.07, 0.45, 0.09, 0.43, 0.0], "images_cell_moment_muB": [0, 0, 0, 0, 0, 0, 0, 0, 0], "its_dips_relaxed": [{"minimum_eV": 0.06, "height_A": 1.52, "nearest_neighbours_A": {"Ta": [2.68, 2.68, 2.71]}}, {"minimum_eV": 0.06, "height_A": -1.52, "nearest_neighbours_A": {"Ta": [2.68, 2.68, 2.71]}}]}, {"minimum_eV": 0.0, "height_A": -2.35, "nearest_neighbours_A": {"Ta": [2.96, 2.96, 2.96]}}], "crosses_this_far_from_the_axis_A": 0.0}, "structures": {"about": "Cartesian positions in Å, from rev-vdW-DF2, of the guest and of 24 of the sheet's atoms about its way.", "cell": [[13.302, 0.0, 0.0], [-6.651, 11.52, 0.0], [0.0, 0.0, 17.0]], "empty": ["Ta -1.70 0.98 0.00", "Ta -3.27 3.82 0.00", "S -1.63 2.81 1.59", "S -1.63 2.81 -1.59", "Ta 1.66 -4.81 0.00", "Ta 0.00 -1.87 0.00", "S 1.60 -2.83 1.56", "S 1.60 -2.83 -1.56", "Ta 1.62 0.94 0.00", "S 3.25 0.03 1.56", "S 3.25 0.03 -1.56", "Ta -0.02 3.83 0.00", "S 1.65 2.81 1.55", "S 1.65 2.81 -1.55", "Ta 3.28 -1.90 0.00", "Ta 4.99 0.97 0.00", "Ta 3.32 3.88 0.00", "Ta -4.94 0.92 0.00", "S -3.25 0.01 1.59", "S -3.25 0.01 -1.59", "Ta -1.70 -4.82 0.00", "Ta -3.33 -1.90 0.00", "S -1.61 -2.83 1.55", "S -1.61 -2.83 -1.55"], "landing_from_above": ["Sb -0.02 0.01 2.33", "Ta -1.55 0.89 -0.05", "Ta -3.32 3.84 0.00", "S -1.63 2.82 1.54", "S -1.65 2.81 -1.57", "Ta 1.69 -4.80 0.00", "Ta 0.01 -1.77 -0.04", "S 1.62 -2.82 1.54", "S 1.61 -2.83 -1.56", "Ta 1.54 0.88 -0.04", "S 3.26 0.00 1.54", "S 3.25 0.02 -1.56", "Ta 0.01 3.79 0.00", "S 1.62 2.81 1.55", "S 1.65 2.80 -1.56", "Ta 3.29 -1.90 0.01", "Ta 5.00 0.94 0.00", "Ta 3.30 3.85 0.00", "Ta -4.99 0.95 0.00", "S -3.26 0.00 1.54", "S -3.26 0.02 -1.57", "Ta -1.68 -4.78 0.00", "Ta -3.28 -1.90 0.00", "S -1.63 -2.81 1.55", "S -1.60 -2.83 -1.56"], "top_of_the_path": ["Sb -0.01 0.01 0.00", "Ta -2.21 1.27 0.00", "Ta -3.42 3.91 0.00", "S -1.68 2.97 1.62", "S -1.68 2.97 -1.62", "Ta 1.69 -4.91 0.00", "Ta 0.01 -2.53 0.00", "S 1.73 -2.94 1.62", "S 1.73 -2.94 -1.62", "Ta 2.20 1.25 0.00", "S 3.41 -0.03 1.62", "S 3.41 -0.03 -1.62", "Ta -0.01 3.87 0.00", "S 1.67 2.97 1.61", "S 1.67 2.97 -1.61", "Ta 3.37 -1.94 0.00", "Ta 5.09 0.99 0.00", "Ta 3.41 3.90 0.00", "Ta -5.10 1.01 0.00", "S -3.41 -0.03 1.62", "S -3.41 -0.03 -1.62", "Ta -1.67 -4.90 0.00", "Ta -3.35 -1.93 0.00", "S -1.73 -2.93 1.61", "S -1.73 -2.93 -1.61"]}, "run_times": ["relaxation with rev-vdW-DF2 in our DFT code (3 atoms): 9 s on 8 vCPUs (AMD EPYC).", "starting structures, relaxed by the learned potential PET-MAD-S 1.6 (46 atoms): 27 s on 4 vCPUs (AMD EPYC).", "rev-vdW-DF2 relaxations in our DFT code, with searches for lower electronic states, 19 runs (46 to 47 atoms): 79 to 230 s each on 16 vCPUs (AMD EPYC, Intel Xeon).", "a search for resting places and paths, by the learned potential PET-MAD-S 1.6 (47 atoms): 506 s on 8 vCPUs (AMD EPYC).", "rev-vdW-DF2 climbing elastic band in our DFT code, with a search for lower electronic states at its top (47 atoms): 646 s on 16 vCPUs (AMD EPYC).", "single points in our DFT code, with searches for lower electronic states, by rev-vdW-DF2, r²SCAN+rVV10, RPBE, 5 runs (1 to 47 atoms): 43 to 1,610 s each on 16 vCPUs (AMD EPYC, AMD EPYC 9755, Intel Xeon).", "single points in our DFT code, with searches for lower electronic states, by rev-vdW-DF2 (46 atoms): 131 s on 16 vCPUs (AMD EPYC).", "rev-vdW-DF2 relaxation of the solid metal in our DFT code (2 atoms): 15 s on 8 vCPUs (AMD EPYC)."]}